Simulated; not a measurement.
{"material": "amorphous Sm₀.₉Ti₀.₁O₁.₃₃N₀.₁₅ on 4H-SiC", "family": "amorphous insulators on GaN and silicon carbide", "design": {"channel": "4H-SiC", "host": "Sm", "guest": "Ti", "share": 0.1, "nitrogen": 0.1}, "what": "one periodic stack of amorphous Sm₀.₉Ti₀.₁O₁.₃₃N₀.₁₅ and 4H-SiC(0001), with two interfaces", "formula": "Sm33Ti4C120H24N7O59Si120", "method": "Quenched from the melt with the learned potential PET-MAD, and partly relaxed in r²SCAN (our DFT code) with the channel's inner planes held. The barriers use this stack's line-up, HSE06 edges for the channel, and dielectric-dependent PBE0 edges for the vibrating glass. The channel is two mirrored halves, whose backs are capped with hydrogen and face each other across a gap.", "check_against_measurements": {"summary": "Barriers for holes were compared with 18 photoemission values from three groups, mostly of simple oxides on GaN. A change of insulator within one group's values was 0.63 eV off, against 1.03 eV for predicting no change, but among the metal oxides alone it was hardly better than predicting no change. Barriers for electrons failed the same check (1.6 eV off, no better than no change), and oxynitrides, the interface's own dipole and the other properties are unchecked.", "properties": {"barrier for holes": {"bar": "missed, with an error in a change of 0.63 eV, where 0.5 was allowed and predicting no change gives 1.03", "least_change_taken_as_resolved": "0.65 eV"}}, "failed": {"barrier for electrons": "an error in a change of 1.63 eV, against a bar of 0.50 and 1.60 for predicting no change"}}, "known_limit": "Against 12 measured cases on GaN and SiC, ten of this method's conduction edges were within about 0.8 eV, as often high as low. MgO's was about 3 eV too low, and that of an oxide of Al and Ti 1.5 eV too high. So a change in the barrier for electrons between insulators was no better than predicting none. Where our DFT code holds a lanthanide's 4f shell in the core, it uses pslibrary's PAW files with an added f projector. That projector was set by agreement with VASP, so a repeat in VASP isn't wholly independent.", "caveats": ["The learned potential treated Sm as Y. DFT has Sm with its 4f shell in the core, so the edges leave out any 4f levels.", "By our own rule, a cell is partly crystallised if its cations' strongest Bragg peak is over half a perfect crystal's. Glassy ones have 0.15 to 0.4 of it, and some lie between.", "The hybrid's gaps of these glasses can miss those of real films by about 2 eV either way. Silica's is 9.9 eV against a measured 8.9 (Afanas'ev and Stesmans, 2000), and MgO's barriers on GaN are 2.3 eV for holes and 0.1 for electrons, against a measured 1.2 and 2.8 (Supardan and colleagues, 2019)."], "caution": "Some of these results are doubtful; see the notes after them.", "quench_ps": 13.8, "partly_crystallised": false, "strongest_bragg_peak_of_the_cations": 0.412, "barriers_ev": {"electrons": -0.41, "holes": 1.262}, "r2scan_gap_at_one_k_point_ev": 1.317, "largest_force_left_ev_angstrom": 0.466, "structure_from_learned_potential": {"lattice_angstrom": [[9.228, 5.328, 0.0], [-9.228, 5.328, 0.0], [0.0, 0.0, 45.01]], "sites_fractional": [["Si", 0.0007, 0.5027, 0.609], ["Si", 0.1706, 0.8378, 0.6102], ["Si", 0.0006, 0.004, 0.6105], ["Si", 0.1691, 0.3377, 0.6092], ["Si", 0.3438, 0.6691, 0.6094], ["Si", 0.3363, 0.1706, 0.6099], ["Si", 0.5014, 0.4995, 0.607], ["Si", 0.6717, 0.8415, 0.6089], ["Si", 0.5055, 0.0021, 0.6094], ["Si", 0.6646, 0.3339, 0.6091], ["Si", 0.8348, 0.668, 0.6106], ["Si", 0.8356, 0.1767, 0.6091], ["C", 0.172, 0.6706, 0.5966], ["C", 0.3357, 0.0029, 0.596], ["C", 0.1682, 0.1689, 0.5962], ["C", 0.3352, 0.5011, 0.5943], ["C", 0.5043, 0.8361, 0.5945], ["C", 0.4995, 0.3331, 0.5939], ["C", 0.6697, 0.6709, 0.5956], ["C", 0.8374, 0.0073, 0.5954], ["C", 0.6678, 0.1698, 0.5946], ["C", 0.8338, 0.5021, 0.5954], ["C", 0.0023, 0.8363, 0.5964], ["C", 0.0038, 0.3387, 0.5948], ["Si", 0.1677, 0.6676, 0.5536], ["Si", 0.3336, 0.0006, 0.5535], ["Si", 0.1668, 0.1669, 0.5535], ["Si", 0.3332, 0.5, 0.5527], ["Si", 0.5007, 0.8337, 0.5529], ["Si", 0.4996, 0.3326, 0.5526], ["Si", 0.6675, 0.6676, 0.5532], ["Si", 0.834, 0.0013, 0.5533], ["Si", 0.6667, 0.1671, 0.553], ["Si", 0.8332, 0.5004, 0.5533], ["Si", 0.0004, 0.8338, 0.5537], ["Si", 0.0005, 0.3342, 0.553], ["C", 0.1667, 0.5, 0.539], ["C", 0.3333, 0.8333, 0.539], ["C", 0.1667, 1.0, 0.539], ["C", 0.3333, 0.3333, 0.539], ["C", 0.5, 0.6667, 0.539], ["C", 0.5, 0.1667, 0.539], ["C", 0.6667, 0.5, 0.539], ["C", 0.8333, 0.8333, 0.539], ["C", 0.6667, 1.0, 0.539], ["C", 0.8333, 0.3333, 0.539], ["C", 0.0, 0.6667, 0.539], ["C", 0.0, 0.1667, 0.539], ["Si", 0.1667, 0.5, 0.497], ["Si", 0.3333, 0.8333, 0.497], ["Si", 0.1667, 1.0, 0.497], ["Si", 0.3333, 0.3333, 0.497], ["Si", 0.5, 0.6667, 0.497], ["Si", 0.5, 0.1667, 0.497], ["Si", 0.6667, 0.5, 0.497], ["Si", 0.8333, 0.8333, 0.497], ["Si", 0.6667, 1.0, 0.497], ["Si", 0.8333, 0.3333, 0.497], ["Si", 0.0, 0.6667, 0.497], ["Si", 0.0, 0.1667, 0.497], ["C", 0.1667, 0.6667, 0.4829], ["C", 0.3333, 0.0, 0.4829], ["C", 0.1667, 0.1667, 0.4829], ["C", 0.3333, 0.5, 0.4829], ["C", 0.5, 0.8333, 0.4829], ["C", 0.5, 0.3333, 0.4829], ["C", 0.6667, 0.6667, 0.4829], ["C", 0.8333, 0.0, 0.4829], ["C", 0.6667, 0.1667, 0.4829], ["C", 0.8333, 0.5, 0.4829], ["C", 0.0, 0.8333, 0.4829], ["C", 0.0, 0.3333, 0.4829], ["Si", 0.1667, 0.6667, 0.441], ["Si", 0.3333, 0.0, 0.441], ["Si", 0.1667, 0.1667, 0.441], ["Si", 0.3333, 0.5, 0.441], ["Si", 0.5, 0.8333, 0.441], ["Si", 0.5, 0.3333, 0.441], ["Si", 0.6667, 0.6667, 0.441], ["Si", 0.8333, 0.0, 0.441], ["Si", 0.6667, 0.1667, 0.441], ["Si", 0.8333, 0.5, 0.441], ["Si", 0.0, 0.8333, 0.441], ["Si", 0.0, 0.3333, 0.441], ["C", 1.0, 0.5, 0.4272], ["C", 0.1667, 0.8333, 0.4272], ["C", 0.0, 0.0, 0.4272], ["C", 0.1667, 0.3333, 0.4272], ["C", 0.3333, 0.6667, 0.4272], ["C", 0.3333, 0.1667, 0.4272], ["C", 0.5, 0.5, 0.4272], ["C", 0.6667, 0.8333, 0.4272], ["C", 0.5, 1.0, 0.4272], ["C", 0.6667, 0.3333, 0.4272], ["C", 0.8333, 0.6667, 0.4272], ["C", 0.8333, 0.1667, 0.4272], ["Si", 1.0, 0.5, 0.3851], ["Si", 0.1667, 0.8333, 0.3851], ["Si", 0.0, 0.0, 0.3851], ["Si", 0.1667, 0.3333, 0.3851], ["Si", 0.3333, 0.6667, 0.3851], ["Si", 0.3333, 0.1667, 0.3851], ["Si", 0.5, 0.5, 0.3851], ["Si", 0.6667, 0.8333, 0.3851], ["Si", 0.5, 1.0, 0.3851], ["Si", 0.6667, 0.3333, 0.3851], ["Si", 0.8333, 0.6667, 0.3851], ["Si", 0.8333, 0.1667, 0.3851], ["C", 0.1667, 0.6667, 0.3711], ["C", 0.3333, 0.0, 0.3711], ["C", 0.1667, 0.1667, 0.3711], ["C", 0.3333, 0.5, 0.3711], ["C", 0.5, 0.8333, 0.3711], ["C", 0.5, 0.3333, 0.3711], ["C", 0.6667, 0.6667, 0.3711], ["C", 0.8333, 0.0, 0.3711], ["C", 0.6667, 0.1667, 0.3711], ["C", 0.8333, 0.5, 0.3711], ["C", 0.0, 0.8333, 0.3711], ["C", 0.0, 0.3333, 0.3711], ["H", 0.1667, 0.6667, 0.3473], ["H", 0.3333, 0.0, 0.3473], ["H", 0.1667, 0.1667, 0.3473], ["H", 0.3333, 0.5, 0.3473], ["H", 0.5, 0.8333, 0.3473], ["H", 0.5, 0.3333, 0.3473], ["H", 0.6667, 0.6667, 0.3473], ["H", 0.8333, 0.0, 0.3473], ["H", 0.6667, 0.1667, 0.3473], ["H", 0.8333, 0.5, 0.3473], ["H", 0.0, 0.8333, 0.3473], ["H", 0.0, 0.3333, 0.3473], ["Si", 0.9931, 0.4984, 0.0001], ["Si", 0.1659, 0.8329, 0.9999], ["Si", 0.9988, 0.9994, 0.9999], ["Si", 0.1617, 0.3293, 0.9972], ["Si", 0.3275, 0.6638, 0.9996], ["Si", 0.3285, 0.161, 0.9997], ["Si", 0.4953, 0.503, 1.0], ["Si", 0.663, 0.8339, 0.9976], ["Si", 0.5025, 0.008, 0.9974], ["Si", 0.6633, 0.3358, 0.0065], ["Si", 0.8337, 0.6719, 0.9986], ["Si", 0.8319, 0.1692, 0.0002], ["C", 0.1619, 0.6647, 0.014], ["C", 0.3328, 0.9987, 0.014], ["C", 0.1644, 0.1662, 0.0138], ["C", 0.3277, 0.4977, 0.0136], ["C", 0.4969, 0.8348, 0.0123], ["C", 0.4945, 0.3336, 0.014], ["C", 0.6654, 0.6682, 0.0132], ["C", 0.8305, 0.0002, 0.0132], ["C", 0.6666, 0.1695, 0.015], ["C", 0.8309, 0.5046, 0.0145], ["C", 0.9994, 0.8335, 0.0139], ["C", 0.9986, 0.3341, 0.0138], ["Si", 0.1663, 0.6664, 0.0557], ["Si", 0.3331, 0.9992, 0.0556], ["Si", 0.166, 0.1666, 0.0555], ["Si", 0.332, 0.4996, 0.0554], ["Si", 0.4994, 0.8336, 0.0548], ["Si", 0.4987, 0.3333, 0.0564], ["Si", 0.6666, 0.6675, 0.0553], ["Si", 0.8328, 0.9998, 0.0553], ["Si", 0.6665, 0.1664, 0.0566], ["Si", 0.8334, 0.5013, 0.0566], ["Si", 0.0, 0.8336, 0.0557], ["Si", 0.0006, 0.3335, 0.0555], ["C", 0.1667, 0.5, 0.0698], ["C", 0.3333, 0.8333, 0.0698], ["C", 0.1667, 1.0, 0.0698], ["C", 0.3333, 0.3333, 0.0698], ["C", 0.5, 0.6667, 0.0698], ["C", 0.5, 0.1667, 0.0698], ["C", 0.6667, 0.5, 0.0698], ["C", 0.8333, 0.8333, 0.0698], ["C", 0.6667, 1.0, 0.0698], ["C", 0.8333, 0.3333, 0.0698], ["C", 0.0, 0.6667, 0.0698], ["C", 0.0, 0.1667, 0.0698], ["Si", 0.1667, 0.5, 0.1119], ["Si", 0.3333, 0.8333, 0.1119], ["Si", 0.1667, 1.0, 0.1119], ["Si", 0.3333, 0.3333, 0.1119], ["Si", 0.5, 0.6667, 0.1119], ["Si", 0.5, 0.1667, 0.1119], ["Si", 0.6667, 0.5, 0.1119], ["Si", 0.8333, 0.8333, 0.1119], ["Si", 0.6667, 1.0, 0.1119], ["Si", 0.8333, 0.3333, 0.1119], ["Si", 0.0, 0.6667, 0.1119], ["Si", 0.0, 0.1667, 0.1119], ["C", 0.1667, 0.6667, 0.1259], ["C", 0.3333, 0.0, 0.1259], ["C", 0.1667, 0.1667, 0.1259], ["C", 0.3333, 0.5, 0.1259], ["C", 0.5, 0.8333, 0.1259], ["C", 0.5, 0.3333, 0.1259], ["C", 0.6667, 0.6667, 0.1259], ["C", 0.8333, 0.0, 0.1259], ["C", 0.6667, 0.1667, 0.1259], ["C", 0.8333, 0.5, 0.1259], ["C", 0.0, 0.8333, 0.1259], ["C", 0.0, 0.3333, 0.1259], ["Si", 0.1667, 0.6667, 0.1678], ["Si", 0.3333, 0.0, 0.1678], ["Si", 0.1667, 0.1667, 0.1678], ["Si", 0.3333, 0.5, 0.1678], ["Si", 0.5, 0.8333, 0.1678], ["Si", 0.5, 0.3333, 0.1678], ["Si", 0.6667, 0.6667, 0.1678], ["Si", 0.8333, 0.0, 0.1678], ["Si", 0.6667, 0.1667, 0.1678], ["Si", 0.8333, 0.5, 0.1678], ["Si", 0.0, 0.8333, 0.1678], ["Si", 0.0, 0.3333, 0.1678], ["C", 1.0, 0.5, 0.1817], ["C", 0.1667, 0.8333, 0.1817], ["C", 0.0, 0.0, 0.1817], ["C", 0.1667, 0.3333, 0.1817], ["C", 0.3333, 0.6667, 0.1817], ["C", 0.3333, 0.1667, 0.1817], ["C", 0.5, 0.5, 0.1817], ["C", 0.6667, 0.8333, 0.1817], ["C", 0.5, 1.0, 0.1817], ["C", 0.6667, 0.3333, 0.1817], ["C", 0.8333, 0.6667, 0.1817], ["C", 0.8333, 0.1667, 0.1817], ["Si", 1.0, 0.5, 0.2238], ["Si", 0.1667, 0.8333, 0.2238], ["Si", 0.0, 0.0, 0.2238], ["Si", 0.1667, 0.3333, 0.2238], ["Si", 0.3333, 0.6667, 0.2238], ["Si", 0.3333, 0.1667, 0.2238], ["Si", 0.5, 0.5, 0.2238], ["Si", 0.6667, 0.8333, 0.2238], ["Si", 0.5, 1.0, 0.2238], ["Si", 0.6667, 0.3333, 0.2238], ["Si", 0.8333, 0.6667, 0.2238], ["Si", 0.8333, 0.1667, 0.2238], ["C", 0.1667, 0.6667, 0.2378], ["C", 0.3333, 0.0, 0.2378], ["C", 0.1667, 0.1667, 0.2378], ["C", 0.3333, 0.5, 0.2378], ["C", 0.5, 0.8333, 0.2378], ["C", 0.5, 0.3333, 0.2378], ["C", 0.6667, 0.6667, 0.2378], ["C", 0.8333, 0.0, 0.2378], ["C", 0.6667, 0.1667, 0.2378], ["C", 0.8333, 0.5, 0.2378], ["C", 0.0, 0.8333, 0.2378], ["C", 0.0, 0.3333, 0.2378], ["H", 0.1667, 0.6667, 0.2615], ["H", 0.3333, 0.0, 0.2615], ["H", 0.1667, 0.1667, 0.2615], ["H", 0.3333, 0.5, 0.2615], ["H", 0.5, 0.8333, 0.2615], ["H", 0.5, 0.3333, 0.2615], ["H", 0.6667, 0.6667, 0.2615], ["H", 0.8333, 0.0, 0.2615], ["H", 0.6667, 0.1667, 0.2615], ["H", 0.8333, 0.5, 0.2615], ["H", 0.0, 0.8333, 0.2615], ["H", 0.0, 0.3333, 0.2615], ["Sm", 0.9897, 0.8363, 0.6788], ["O", 0.8391, 0.1947, 0.645], ["Sm", 0.7676, 0.4261, 0.8072], ["O", 0.3544, 0.4204, 0.8886], ["O", 0.6302, 0.6439, 0.8784], ["O", 0.938, 0.4157, 0.7805], ["Sm", 0.6229, 0.6621, 0.8018], ["O", 0.0012, 0.6586, 0.7016], ["O", 0.8375, 0.6697, 0.6472], ["O", 0.7931, 0.398, 0.8554], ["Sm", 0.826, 0.4528, 0.679], ["Sm", 0.1606, 0.5273, 0.8014], ["O", 0.3777, 0.2117, 0.858], ["O", 0.8244, 0.1759, 0.9641], ["Sm", 0.6799, 0.2522, 0.9395], ["Sm", 0.1893, 0.6562, 0.6722], ["O", 0.6074, 0.2056, 0.7943], ["O", 0.6014, 0.4163, 0.9223], ["N", 0.3813, 0.4595, 0.702], ["Sm", 0.3773, 0.6085, 0.8668], ["N", 0.8546, 0.8111, 0.8304], ["Sm", 0.5384, 0.4437, 0.7357], ["O", 0.8424, 0.6802, 0.9623], ["Sm", 0.6098, 0.172, 0.7403], ["O", 0.4273, 0.9682, 0.7605], ["O", 0.1953, 0.9633, 0.711], ["Sm", 0.3976, 0.2059, 0.8075], ["O", 0.7451, 0.5629, 0.7708], ["O", 0.5723, 0.9856, 0.8519], ["O", 0.9699, 0.4922, 0.9644], ["Sm", 0.9091, 0.0312, 0.8114], ["O", 0.5505, 0.6599, 0.7523], ["O", 0.6618, 0.8238, 0.9616], ["O", 0.3209, 0.9645, 0.8228], ["N", 0.6467, 0.3318, 0.6467], ["O", 0.3732, 0.2507, 0.7616], ["N", 0.5045, 0.2286, 0.7042], ["Ti", 0.2637, 0.8565, 0.7383], ["O", 0.9517, 0.0782, 0.7621], ["O", 0.9987, 0.5062, 0.6454], ["Sm", 0.7688, 0.187, 0.8686], ["O", 0.5677, 0.446, 0.8222], ["O", 0.361, 0.6642, 0.6456], ["O", 0.9353, 0.1466, 0.8514], ["O", 0.5899, 0.1816, 0.8952], ["O", 0.1745, 0.8417, 0.648], ["Sm", 0.3538, 0.8494, 0.9374], ["O", 0.1899, 0.6782, 0.7607], ["O", 0.0855, 0.8639, 0.7639], ["N", 0.3438, 0.8018, 0.7085], ["O", 0.5084, 0.9955, 0.645], ["Sm", 0.9757, 0.2913, 0.7412], ["Ti", 0.1988, 0.3517, 0.6858], ["Sm", 0.0223, 0.5605, 0.8694], ["Sm", 0.7395, 0.9002, 0.7435], ["O", 0.2383, 0.6447, 0.8981], ["O", 0.4874, 0.503, 0.9639], ["O", 0.3443, 0.1772, 0.6472], ["Sm", 0.3975, 0.0257, 0.8701], ["Ti", 0.5115, 0.3412, 0.6697], ["Ti", 0.8238, 0.775, 0.8717], ["Sm", 0.1181, 0.4801, 0.9357], ["O", 0.8526, 0.8897, 0.9055], ["Sm", 0.667, 0.6539, 0.9348], ["Sm", 0.1704, 0.2334, 0.863], ["Sm", 0.1584, 0.0975, 0.7442], ["O", 0.0689, 0.1814, 0.706], ["O", 0.6814, 0.8539, 0.6455], ["O", 0.1236, 0.4603, 0.7035], ["O", 0.8008, 0.8443, 0.701], ["Sm", 0.0573, 0.8867, 0.927], ["O", 0.3319, 0.1592, 0.9641], ["O", 0.6623, 0.5203, 0.6939], ["O", 0.1688, 0.8313, 0.9633], ["O", 0.2493, 0.9157, 0.9046], ["O", 0.6867, 0.9029, 0.7914], ["O", 0.1632, 0.4543, 0.8481], ["O", 0.4984, 0.4893, 0.6432], ["Sm", 0.0883, 0.8559, 0.8118], ["O", 0.1451, 0.0996, 0.8162], ["O", 0.9988, 0.9937, 0.9637], ["O", 0.7453, 0.0829, 0.7217], ["Sm", 0.577, 0.4008, 0.8743], ["O", 0.1716, 0.3429, 0.6457], ["Sm", 0.3782, 0.0196, 0.6767], ["Sm", 0.9463, 0.5971, 0.7483], ["Sm", 0.337, 0.3098, 0.9336], ["O", 0.3078, 0.6545, 0.9632], ["O", 0.8221, 0.3767, 0.7264], ["Sm", 0.4983, 0.9243, 0.8063], ["O", 0.4175, 0.6795, 0.8174], ["O", 0.9163, 0.3034, 0.9081], ["O", 0.9374, 0.7036, 0.8873], ["O", 0.9934, 0.0027, 0.6473], ["O", 0.0456, 0.6372, 0.825], ["O", 0.1898, 0.4107, 0.7643], ["N", 0.5199, 0.0371, 0.9604], ["Sm", 0.3259, 0.5959, 0.7352], ["Sm", 0.9438, 0.1162, 0.9326], ["N", 0.1532, 0.3203, 0.959], ["Sm", 0.8367, 0.0451, 0.6745], ["Sm", 0.5845, 0.663, 0.6743], ["O", 0.1336, 0.1326, 0.9071]]}, "structure_after_r2scan": {"lattice_angstrom": [[9.228, 5.328, 0.0], [-9.228, 5.328, 0.0], [0.0, 0.0, 45.01]], "sites_fractional": [["Si", 0.0002, 0.5002, 0.6074], ["Si", 0.168, 0.8326, 0.6093], ["Si", 0.0007, 0.0008, 0.6095], ["Si", 0.1681, 0.3359, 0.6082], ["Si", 0.344, 0.6677, 0.6079], ["Si", 0.334, 0.1697, 0.6086], ["Si", 0.5001, 0.4979, 0.6056], ["Si", 0.6703, 0.8368, 0.6072], ["Si", 0.5089, 0.0, 0.6085], ["Si", 0.6628, 0.3321, 0.6068], ["Si", 0.8343, 0.6649, 0.6091], ["Si", 0.8353, 0.1779, 0.6084], ["C", 0.1718, 0.6681, 0.5957], ["C", 0.3363, 0.001, 0.5964], ["C", 0.1666, 0.1672, 0.5954], ["C", 0.334, 0.4992, 0.5936], ["C", 0.504, 0.8341, 0.5934], ["C", 0.4975, 0.3317, 0.5927], ["C", 0.6691, 0.6679, 0.5945], ["C", 0.8368, 0.0064, 0.5954], ["C", 0.6677, 0.1682, 0.5936], ["C", 0.8336, 0.4998, 0.5942], ["C", 0.0018, 0.8339, 0.5955], ["C", 0.0036, 0.3367, 0.594], ["Si", 0.1678, 0.667, 0.5532], ["Si", 0.3339, 0.0002, 0.5535], ["Si", 0.1665, 0.1667, 0.5531], ["Si", 0.3329, 0.4997, 0.5523], ["Si", 0.5006, 0.8334, 0.5524], ["Si", 0.4991, 0.3324, 0.5519], ["Si", 0.6674, 0.6669, 0.5527], ["Si", 0.8341, 0.0016, 0.5532], ["Si", 0.6668, 0.1667, 0.5525], ["Si", 0.8332, 0.4999, 0.5527], ["Si", 0.0004, 0.8334, 0.5533], ["Si", 0.0005, 0.3337, 0.5526], ["C", 0.1667, 0.5, 0.539], ["C", 0.3333, 0.8333, 0.539], ["C", 0.1667, 1.0, 0.539], ["C", 0.3333, 0.3333, 0.539], ["C", 0.5, 0.6667, 0.539], ["C", 0.5, 0.1667, 0.539], ["C", 0.6667, 0.5, 0.539], ["C", 0.8333, 0.8333, 0.539], ["C", 0.6667, 1.0, 0.539], ["C", 0.8333, 0.3333, 0.539], ["C", 0.0, 0.6667, 0.539], ["C", 0.0, 0.1667, 0.539], ["Si", 0.1667, 0.5, 0.497], ["Si", 0.3333, 0.8333, 0.497], ["Si", 0.1667, 1.0, 0.497], ["Si", 0.3333, 0.3333, 0.497], ["Si", 0.5, 0.6667, 0.497], ["Si", 0.5, 0.1667, 0.497], ["Si", 0.6667, 0.5, 0.497], ["Si", 0.8333, 0.8333, 0.497], ["Si", 0.6667, 1.0, 0.497], ["Si", 0.8333, 0.3333, 0.497], ["Si", 0.0, 0.6667, 0.497], ["Si", 0.0, 0.1667, 0.497], ["C", 0.1667, 0.6667, 0.4829], ["C", 0.3333, 0.0, 0.4829], ["C", 0.1667, 0.1667, 0.4829], ["C", 0.3333, 0.5, 0.4829], ["C", 0.5, 0.8333, 0.4829], ["C", 0.5, 0.3333, 0.4829], ["C", 0.6667, 0.6667, 0.4829], ["C", 0.8333, 0.0, 0.4829], ["C", 0.6667, 0.1667, 0.4829], ["C", 0.8333, 0.5, 0.4829], ["C", 0.0, 0.8333, 0.4829], ["C", 0.0, 0.3333, 0.4829], ["Si", 0.1667, 0.6667, 0.441], ["Si", 0.3333, 0.0, 0.441], ["Si", 0.1667, 0.1667, 0.441], ["Si", 0.3333, 0.5, 0.441], ["Si", 0.5, 0.8333, 0.441], ["Si", 0.5, 0.3333, 0.441], ["Si", 0.6667, 0.6667, 0.441], ["Si", 0.8333, 0.0, 0.441], ["Si", 0.6667, 0.1667, 0.441], ["Si", 0.8333, 0.5, 0.441], ["Si", 0.0, 0.8333, 0.441], ["Si", 0.0, 0.3333, 0.441], ["C", 1.0, 0.5, 0.4272], ["C", 0.1667, 0.8333, 0.4272], ["C", 0.0, 0.0, 0.4272], ["C", 0.1667, 0.3333, 0.4272], ["C", 0.3333, 0.6667, 0.4272], ["C", 0.3333, 0.1667, 0.4272], ["C", 0.5, 0.5, 0.4272], ["C", 0.6667, 0.8333, 0.4272], ["C", 0.5, 1.0, 0.4272], ["C", 0.6667, 0.3333, 0.4272], ["C", 0.8333, 0.6667, 0.4272], ["C", 0.8333, 0.1667, 0.4272], ["Si", 1.0, 0.5, 0.3851], ["Si", 0.1667, 0.8333, 0.3851], ["Si", 0.0, 0.0, 0.3851], ["Si", 0.1667, 0.3333, 0.3851], ["Si", 0.3333, 0.6667, 0.3851], ["Si", 0.3333, 0.1667, 0.3851], ["Si", 0.5, 0.5, 0.3851], ["Si", 0.6667, 0.8333, 0.3851], ["Si", 0.5, 1.0, 0.3851], ["Si", 0.6667, 0.3333, 0.3851], ["Si", 0.8333, 0.6667, 0.3851], ["Si", 0.8333, 0.1667, 0.3851], ["C", 0.1667, 0.6667, 0.3711], ["C", 0.3333, 0.0, 0.3711], ["C", 0.1667, 0.1667, 0.3711], ["C", 0.3333, 0.5, 0.3711], ["C", 0.5, 0.8333, 0.3711], ["C", 0.5, 0.3333, 0.3711], ["C", 0.6667, 0.6667, 0.3711], ["C", 0.8333, 0.0, 0.3711], ["C", 0.6667, 0.1667, 0.3711], ["C", 0.8333, 0.5, 0.3711], ["C", 0.0, 0.8333, 0.3711], ["C", 0.0, 0.3333, 0.3711], ["H", 0.1667, 0.6667, 0.3473], ["H", 0.3333, 0.0, 0.3473], ["H", 0.1667, 0.1667, 0.3473], ["H", 0.3333, 0.5, 0.3473], ["H", 0.5, 0.8333, 0.3473], ["H", 0.5, 0.3333, 0.3473], ["H", 0.6667, 0.6667, 0.3473], ["H", 0.8333, 0.0, 0.3473], ["H", 0.6667, 0.1667, 0.3473], ["H", 0.8333, 0.5, 0.3473], ["H", 0.0, 0.8333, 0.3473], ["H", 0.0, 0.3333, 0.3473], ["Si", 0.9931, 0.4964, 0.0003], ["Si", 0.1672, 0.8305, 0.0011], ["Si", 0.9981, 0.9988, 0.0008], ["Si", 0.1626, 0.3291, 0.9979], ["Si", 0.3296, 0.6643, 0.0001], ["Si", 0.3243, 0.1553, 0.0007], ["Si", 0.4952, 0.5014, 0.0004], ["Si", 0.6626, 0.8347, 0.9977], ["Si", 0.5045, 0.0119, 0.0], ["Si", 0.6623, 0.3324, 0.0095], ["Si", 0.8329, 0.6705, 0.9991], ["Si", 0.8339, 0.1693, 0.0013], ["C", 0.162, 0.6621, 0.0143], ["C", 0.3321, 0.997, 0.0154], ["C", 0.1635, 0.1652, 0.0144], ["C", 0.3293, 0.498, 0.0139], ["C", 0.4977, 0.8355, 0.0127], ["C", 0.4934, 0.3307, 0.0137], ["C", 0.6651, 0.6678, 0.013], ["C", 0.8299, 0.9991, 0.0136], ["C", 0.6699, 0.17, 0.0166], ["C", 0.8296, 0.5023, 0.0142], ["C", 0.9996, 0.8323, 0.014], ["C", 0.9998, 0.3341, 0.0143], ["Si", 0.1663, 0.6655, 0.0559], ["Si", 0.3324, 0.9986, 0.0563], ["Si", 0.1656, 0.1663, 0.0558], ["Si", 0.3321, 0.4997, 0.0556], ["Si", 0.4993, 0.8335, 0.0551], ["Si", 0.498, 0.3326, 0.0568], ["Si", 0.6665, 0.6678, 0.0553], ["Si", 0.8327, 0.9996, 0.0555], ["Si", 0.6674, 0.1665, 0.0577], ["Si", 0.8336, 0.5011, 0.0569], ["Si", 0.9999, 0.8334, 0.0558], ["Si", 0.0012, 0.3336, 0.0558], ["C", 0.1667, 0.5, 0.0698], ["C", 0.3333, 0.8333, 0.0698], ["C", 0.1667, 1.0, 0.0698], ["C", 0.3333, 0.3333, 0.0698], ["C", 0.5, 0.6667, 0.0698], ["C", 0.5, 0.1667, 0.0698], ["C", 0.6667, 0.5, 0.0698], ["C", 0.8333, 0.8333, 0.0698], ["C", 0.6667, 1.0, 0.0698], ["C", 0.8333, 0.3333, 0.0698], ["C", 0.0, 0.6667, 0.0698], ["C", 0.0, 0.1667, 0.0698], ["Si", 0.1667, 0.5, 0.1119], ["Si", 0.3333, 0.8333, 0.1119], ["Si", 0.1667, 1.0, 0.1119], ["Si", 0.3333, 0.3333, 0.1119], ["Si", 0.5, 0.6667, 0.1119], ["Si", 0.5, 0.1667, 0.1119], ["Si", 0.6667, 0.5, 0.1119], ["Si", 0.8333, 0.8333, 0.1119], ["Si", 0.6667, 1.0, 0.1119], ["Si", 0.8333, 0.3333, 0.1119], ["Si", 0.0, 0.6667, 0.1119], ["Si", 0.0, 0.1667, 0.1119], ["C", 0.1667, 0.6667, 0.1259], ["C", 0.3333, 0.0, 0.1259], ["C", 0.1667, 0.1667, 0.1259], ["C", 0.3333, 0.5, 0.1259], ["C", 0.5, 0.8333, 0.1259], ["C", 0.5, 0.3333, 0.1259], ["C", 0.6667, 0.6667, 0.1259], ["C", 0.8333, 0.0, 0.1259], ["C", 0.6667, 0.1667, 0.1259], ["C", 0.8333, 0.5, 0.1259], ["C", 0.0, 0.8333, 0.1259], ["C", 0.0, 0.3333, 0.1259], ["Si", 0.1667, 0.6667, 0.1678], ["Si", 0.3333, 0.0, 0.1678], ["Si", 0.1667, 0.1667, 0.1678], ["Si", 0.3333, 0.5, 0.1678], ["Si", 0.5, 0.8333, 0.1678], ["Si", 0.5, 0.3333, 0.1678], ["Si", 0.6667, 0.6667, 0.1678], ["Si", 0.8333, 0.0, 0.1678], ["Si", 0.6667, 0.1667, 0.1678], ["Si", 0.8333, 0.5, 0.1678], ["Si", 0.0, 0.8333, 0.1678], ["Si", 0.0, 0.3333, 0.1678], ["C", 1.0, 0.5, 0.1817], ["C", 0.1667, 0.8333, 0.1817], ["C", 0.0, 0.0, 0.1817], ["C", 0.1667, 0.3333, 0.1817], ["C", 0.3333, 0.6667, 0.1817], ["C", 0.3333, 0.1667, 0.1817], ["C", 0.5, 0.5, 0.1817], ["C", 0.6667, 0.8333, 0.1817], ["C", 0.5, 1.0, 0.1817], ["C", 0.6667, 0.3333, 0.1817], ["C", 0.8333, 0.6667, 0.1817], ["C", 0.8333, 0.1667, 0.1817], ["Si", 1.0, 0.5, 0.2238], ["Si", 0.1667, 0.8333, 0.2238], ["Si", 0.0, 0.0, 0.2238], ["Si", 0.1667, 0.3333, 0.2238], ["Si", 0.3333, 0.6667, 0.2238], ["Si", 0.3333, 0.1667, 0.2238], ["Si", 0.5, 0.5, 0.2238], ["Si", 0.6667, 0.8333, 0.2238], ["Si", 0.5, 1.0, 0.2238], ["Si", 0.6667, 0.3333, 0.2238], ["Si", 0.8333, 0.6667, 0.2238], ["Si", 0.8333, 0.1667, 0.2238], ["C", 0.1667, 0.6667, 0.2378], ["C", 0.3333, 0.0, 0.2378], ["C", 0.1667, 0.1667, 0.2378], ["C", 0.3333, 0.5, 0.2378], ["C", 0.5, 0.8333, 0.2378], ["C", 0.5, 0.3333, 0.2378], ["C", 0.6667, 0.6667, 0.2378], ["C", 0.8333, 0.0, 0.2378], ["C", 0.6667, 0.1667, 0.2378], ["C", 0.8333, 0.5, 0.2378], ["C", 0.0, 0.8333, 0.2378], ["C", 0.0, 0.3333, 0.2378], ["H", 0.1667, 0.6667, 0.2615], ["H", 0.3333, 0.0, 0.2615], ["H", 0.1667, 0.1667, 0.2615], ["H", 0.3333, 0.5, 0.2615], ["H", 0.5, 0.8333, 0.2615], ["H", 0.5, 0.3333, 0.2615], ["H", 0.6667, 0.6667, 0.2615], ["H", 0.8333, 0.0, 0.2615], ["H", 0.6667, 0.1667, 0.2615], ["H", 0.8333, 0.5, 0.2615], ["H", 0.0, 0.8333, 0.2615], ["H", 0.0, 0.3333, 0.2615], ["Sm", 0.9796, 0.8185, 0.6789], ["O", 0.838, 0.2041, 0.6444], ["Sm", 0.7645, 0.3955, 0.8082], ["O", 0.3614, 0.4235, 0.8891], ["O", 0.6289, 0.6371, 0.8743], ["O", 0.926, 0.3706, 0.7791], ["Sm", 0.623, 0.6393, 0.8027], ["O", 0.9994, 0.6354, 0.7011], ["O", 0.8373, 0.6615, 0.6453], ["O", 0.7644, 0.3628, 0.8579], ["Sm", 0.816, 0.4147, 0.6771], ["Sm", 0.1486, 0.4867, 0.8023], ["O", 0.3623, 0.1857, 0.8585], ["O", 0.8286, 0.1794, 0.9655], ["Sm", 0.6949, 0.2598, 0.9382], ["Sm", 0.1863, 0.6353, 0.6723], ["O", 0.6073, 0.1514, 0.8055], ["O", 0.6038, 0.406, 0.9219], ["N", 0.3691, 0.427, 0.7011], ["Sm", 0.3912, 0.6284, 0.8663], ["N", 0.8588, 0.8018, 0.8304], ["Sm", 0.5627, 0.4347, 0.7345], ["O", 0.84, 0.6764, 0.9624], ["Sm", 0.5806, 0.1409, 0.7369], ["O", 0.3965, 0.955, 0.7634], ["O", 0.2069, 0.9429, 0.7116], ["Sm", 0.3936, 0.1676, 0.8071], ["O", 0.7519, 0.5551, 0.7734], ["O", 0.5335, 0.9048, 0.8556], ["O", 0.9674, 0.4888, 0.9645], ["Sm", 0.9111, 0.0201, 0.8082], ["O", 0.546, 0.6318, 0.7524], ["O", 0.6601, 0.8285, 0.9613], ["O", 0.2948, 0.9179, 0.8245], ["N", 0.6374, 0.3238, 0.6438], ["O", 0.411, 0.2304, 0.7596], ["N", 0.5035, 0.2193, 0.6997], ["Ti", 0.2577, 0.8292, 0.738], ["O", 0.9363, 0.0461, 0.758], ["O", 0.9978, 0.5008, 0.6436], ["Sm", 0.7372, 0.1411, 0.865], ["O", 0.5569, 0.4124, 0.8208], ["O", 0.3671, 0.6656, 0.644], ["O", 0.9359, 0.1473, 0.8479], ["O", 0.5757, 0.1159, 0.9001], ["O", 0.168, 0.8273, 0.6467], ["Sm", 0.3793, 0.8708, 0.9388], ["O", 0.1869, 0.653, 0.7632], ["O", 0.0677, 0.828, 0.7597], ["N", 0.3578, 0.7775, 0.7116], ["O", 0.5243, 0.9923, 0.6441], ["Sm", 0.9569, 0.2571, 0.7394], ["Ti", 0.1886, 0.3216, 0.6845], ["Sm", 0.0043, 0.5226, 0.8718], ["Sm", 0.7192, 0.8748, 0.7414], ["O", 0.2412, 0.6595, 0.8964], ["O", 0.4876, 0.4974, 0.9643], ["O", 0.336, 0.1777, 0.6458], ["Sm", 0.3733, 0.986, 0.8713], ["Ti", 0.5097, 0.3398, 0.6673], ["Ti", 0.8246, 0.767, 0.8712], ["Sm", 0.1301, 0.4882, 0.9361], ["O", 0.8413, 0.8809, 0.9043], ["Sm", 0.661, 0.6499, 0.9337], ["Sm", 0.1719, 0.2357, 0.8642], ["Sm", 0.1659, 0.0853, 0.746], ["O", 0.0669, 0.1486, 0.7038], ["O", 0.6784, 0.8422, 0.6435], ["O", 0.1062, 0.4251, 0.7031], ["O", 0.7833, 0.8224, 0.6989], ["Sm", 0.0425, 0.8646, 0.9306], ["O", 0.314, 0.1377, 0.9654], ["O", 0.66, 0.5103, 0.6901], ["O", 0.1743, 0.8235, 0.9649], ["O", 0.2436, 0.9228, 0.9092], ["O", 0.6802, 0.8803, 0.7914], ["O", 0.1623, 0.448, 0.8513], ["O", 0.4933, 0.4849, 0.6417], ["Sm", 0.0683, 0.8126, 0.8086], ["O", 0.1449, 0.068, 0.8035], ["O", 0.9932, 0.9916, 0.9647], ["O", 0.734, 0.0666, 0.7181], ["Sm", 0.5647, 0.3918, 0.8728], ["O", 0.1687, 0.342, 0.6448], ["Sm", 0.3726, 0.0133, 0.6721], ["Sm", 0.9455, 0.5749, 0.7485], ["Sm", 0.3334, 0.2967, 0.9345], ["O", 0.319, 0.6598, 0.9636], ["O", 0.7859, 0.3565, 0.7282], ["Sm", 0.4806, 0.8874, 0.8058], ["O", 0.4036, 0.641, 0.8145], ["O", 0.9138, 0.3032, 0.9054], ["O", 0.9261, 0.6864, 0.8877], ["O", 0.9956, 0.9965, 0.6461], ["O", 0.0068, 0.5808, 0.8235], ["O", 0.1765, 0.3561, 0.7649], ["N", 0.5303, 0.0596, 0.9641], ["Sm", 0.3175, 0.5569, 0.7371], ["Sm", 0.93, 0.1058, 0.9321], ["N", 0.1559, 0.3201, 0.9598], ["Sm", 0.8286, 0.0342, 0.6716], ["Sm", 0.5625, 0.6566, 0.674], ["O", 0.1261, 0.1312, 0.9072]]}, "definitions": "The barrier for holes is the channel's valence edge less the insulator's, and that for electrons is the insulator's conduction edge less the channel's. By our own rule, the glass's valence edge passes over one filled level for every 20 anions, which in oxides usually puts it 0.2 to 0.7 eV under the highest, and with nitrogen can put it further. Its conduction edge passes over up to as many empty levels that are spread over fewer than ten atoms.", "notes_on_the_results": {"caveats": ["Half or more of this design's stacks partly crystallised, so its mean barriers aren't those of a wholly amorphous insulator."]}, "run_times": ["r²SCAN and HSE06 on the channel's crystal in our DFT code (8 atoms): 8 s on 16 vCPUs (Intel Xeon).", "melt, quench and vibrations of the glass with PET-MAD, 6 runs (99 atoms): 1,243 to 2,421 s each on 4 vCPUs (AMD EPYC, Intel Xeon).", "r²SCAN relaxation of the glass in our DFT code, 6 runs (99 atoms): 247 to 1,039 s each on 16 vCPUs (AMD EPYC, Intel Xeon).", "levels of the glass in our DFT code, once with HSE06 and twice with dielectric-dependent PBE0, 6 runs (99 atoms): 395 to 1,073 s each on 16 vCPUs (Intel Xeon).", "melt and quench of the insulator on the channel with PET-MAD, 10 runs (271 atoms): 730 to 1,606 s each on 16 vCPUs (AMD EPYC, Intel Xeon).", "r²SCAN relaxation of the stack in our DFT code, 10 runs (367 atoms): 254 to 468 s each on 16 vCPUs (AMD EPYC, Intel Xeon)."]}